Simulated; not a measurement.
{"formula": "AgMn3(BO3)4", "space_group": "R32", "property": "relaxed structure and formation energy", "method": {"name": "r²SCAN+U (U = 1.7 eV on Mn)", "program": "dft", "known_error": "On oxides and halides with a U in our tests, it missed measured formation enthalpies by 0.03 eV per atom and volumes by 1% on average. Its competing phases and elements may have used any of our builds. Put on one zero, their energies agreed within 0.13 meV per atom in nine of ten, but about one magnetic run in fifty ended in another state."}, "notes": ["A learned potential took the relaxation's first steps, and DFT finished it. No distortion of lower symmetry was looked for, except any that an order of spins or orbitals brings, so the crystal may be unstable against one.", "The hull is built from a list of measured and predicted phases of these elements, in the same method. Most of those were relaxed by a learned potential and then loosely by DFT, which in a few left the potential's cell as it was.", "The energies of the metals with a U, and of O₂, F₂ and Cl₂, each have a shift that is fitted to measured formation enthalpies.", "The states at the Fermi level are averaged over about 0.1 eV.", "A label such as B1 counts that element's sites, in the structure's order.", "The formation energy is relative to fcc Ag, Mn's fitted energy, α-rhombohedral B and O₂'s fitted energy.", "Our list of phases has no other structure of this formula, so none was compared.", "r²SCAN+U can choose the wrong magnetic order, or give one to a crystal that really has none."], "caution": "Some of these results are doubtful; see the notes after them.", "values": {"formation_energy_eV_per_atom": -2.107, "energy_above_hull_meV_per_atom": 54, "band_gap_eV": 0.0, "states_at_fermi_level_per_eV_per_atom": 0.1, "unenhanced_sommerfeld_coefficient_mJ_per_K2_per_mol_of_atoms": 0.23, "density_g_per_cm3": 4.39, "volume_Å3_per_atom": 9.6, "magnetic_order": "ferromagnetic", "kind_of_order_is_decided_in_this_method": true, "net_moment_μB_per_formula_unit": 10.0, "dimensions_of_bonding": 3, "is_polar": false, "nearest_neighbours_Å": {"B–O": 1.36, "Mn–O": 1.86, "Ag–O": 2.42}, "neighbours": {"Ag": "6 O at 2.42 Å [distorted AgO₆ trigonal prism]", "Mn": "6 O (2 at 1.86, 2 at 1.99 and 2 at 2.01 Å) [MnO₆ octahedron, angles 76 to 97°]", "B1 and B2": "3 O at 1.36 to 1.39 Å", "O1 and O2": "1 B at 1.38 to 1.39 Å and 2 Mn at 1.99 to 2.01 Å", "O3": "1 B at 1.36 Å, 1 Mn at 1.86 Å (B–O–Mn 137°) and 1 Ag at 2.42 Å"}, "shortest_distances_of_other_pairs_Å": {"Mn–Mn": 3.14, "Ag–Mn": 3.72}, "lowest_mixture_of_other_formulas": [{"formula": "AgB3O5", "space_group": "Pna2_1", "share_of_atoms": 0.36, "formation_energy_eV_per_atom": -2.272, "structure_is_by_analogy": true}, {"formula": "MnO2", "space_group": "P4_2/mnm", "share_of_atoms": 0.27, "formation_energy_eV_per_atom": -1.836, "structure_is_from": "the Materials Project"}, {"formula": "MnB4O7", "space_group": "Pbca", "share_of_atoms": 0.24, "formation_energy_eV_per_atom": -2.604, "structure_is_from": "the Materials Project"}, {"formula": "AgMn4O8", "space_group": "I4/m", "share_of_atoms": 0.13, "formation_energy_eV_per_atom": -1.712, "structure_is_from": "OQMD"}], "energy_above_that_mixture_meV_per_atom": 54}, "structure": {"cell": {"a": 9.43, "c": 7.482}, "sites": [["Ag", "3a", 0, 0, 0], ["Mn", "9d", 0.5501, 0, 0], ["B", "3b", 0, 0, 0.5], ["B", "9e", 0.4447, 0, 0.5], ["O", "9e", 0.5924, 0, 0.5], ["O", "9e", 0.8541, 0, 0.5], ["O", "18f", 0.0281, 0.2162, 0.1979]], "relaxed_in": "r²SCAN+U (U = 1.7 eV on Mn)", "before_relaxation": {"source": "a calculated one from the Alexandria database", "space_group": "R32", "cell": {"a": 9.57, "c": 7.656}, "sites": [["Ag", "3a", 0, 0, 0], ["Mn", "9d", 0.5494, 0, 0], ["B", "3b", 0, 0, 0.5], ["B", "9e", 0.4459, 0, 0.5], ["O", "9e", 0.5925, 0, 0.5], ["O", "9e", 0.8555, 0, 0.5], ["O", "18f", 0.0257, 0.2142, 0.195]]}}, "notes_on_the_results": {"notes": ["Through its 6 O, Ag shares corners with 6 Mn and 6 B. Through its 6 O, Mn shares edges with 2 Mn, and corners with 2 Ag and 6 B. Through its 3 O, B1 shares corners with 6 Mn. Through its 3 O, B2 shares corners with 2 Ag and 4 Mn.", "The gap depends on the magnetic order: on the k-points of the final runs in r²SCAN+U, an order with opposed spins at +16.0 meV per Mn has a gap of about 0.8 eV, where the given order has none.", "Occupations of the d shells' natural orbitals, out of 1 for each spin, with U = 1.7 eV on Mn: Mn, majority 0.99 × 3, 0.69, 0.51 and minority 0.26, 0.22, 0.10, 0.09 × 2.", "The electrons with a U may settle in several states, and this is the lowest that a search found in this cell.", "The crystal comes out as a metal with its U, which suits insulators: a U favours moments, and an order of charges or orbitals that would open a gap can be missed."]}, "run_times": {"relaxation_and_ground_state": ["The learned potential PET-OMat, first guess at the structure, which DFT may not use (20 atoms): 10 s on 4 vCPUs (AMD EPYC).", "r²SCAN+U single point, 6 runs (20 atoms): from 13 s (28 k-points, spin-polarised, light settings) to 32 s (160 k-points, spin-polarised, light settings) on 4 vCPUs (AMD EPYC), summing to 2.0 min.", "r²SCAN+U single point, 25 runs (spin-polarised): from 11 s (20 atoms, 180 k-points, light settings) to 2.1 min (40 atoms, 144 k-points) on 16 vCPUs (AMD EPYC), summing to 15 min.", "r²SCAN+U search for the lowest filling of the orbitals, 3 runs (spin-polarised, light settings): from 18 s (20 atoms, 3×3×3 k-mesh) to 48 s (40 atoms, 8 k-points) on 4 vCPUs (AMD EPYC), summing to 87 s.", "r²SCAN+U relaxation, 7 runs (spin-polarised): from 37 s (20 atoms, 6×6×6 k-mesh, 6 steps) to 7.8 min (40 atoms, 120 k-points, 22 steps) on 16 vCPUs (AMD EPYC), summing to 16 min.", "r²SCAN+U single point with band energies, 3 runs (20 atoms, 540 k-points, spin-polarised): from 27 s (bands at 24 k-points) to 49 s (bands at 164 k-points) on 16 vCPUs (AMD EPYC), summing to 1.8 min.", "Together these used 8.8 vCPU-hours."]}}